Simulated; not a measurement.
{"formula": "Cr(NH3)4(OH)Cl2·2H2O", "space_group": "P-1", "property": "electric field gradients and quadrupole couplings", "method": {"name": "r²SCAN+U+rVV10 (U = 1 eV on Cr)", "program": "dft", "known_error": "In our tests on 74 crystals, none a known magnet or with a U, 83 quadrupole couplings lay typically 10% from the measured ones, but small ones can be far off, and in four salts with nearly degenerate d orbitals Fe's Mössbauer splittings were mostly 1.6 to 3 times too large."}, "notes": ["The gradients are for atoms at rest. Vzz is the tensor's principal value of largest size. A coupling is the size of eQVzz/h, for the isotope's tabulated quadrupole moment Q (Stone, IAEA, INDC(NDS)-0833, 2021). A site's number counts its element's sites in the structure's order.", "The gradients are those of the magnetic state, whose order, uneven filling of the orbitals or slight distortion can give a site a gradient or an asymmetry that the structure's symmetry forbids. Where it makes a site's atoms differ, the largest is given. An NQR line leaves out the hyperfine field of that order, which would split it.", "Our tests had no ²H, and no ¹⁴N in a molecule. Where water or a CH₃, NH₃ or NH₄ group turns, a measured coupling is an average, and can be far smaller.", "The remaining notes are on the crystal's structure and ground state.", "In our tests on oxides, the gap in r²SCAN with a U missed measured ones by 0.5 eV on average, and was about as often too wide as too narrow.", "r²SCAN+U+rVV10 can choose the wrong magnetic order, or give one to a crystal that really has none."], "caution": "Some of these results are doubtful; see the notes after them.", "structure": {"cell": {"a": 6.538, "b": 7.72, "c": 10.106, "alpha": 91.86, "beta": 107.67, "gamma": 104.9}, "sites": [["N", "2i", 0.0573, 0.2692, 0.347], ["N", "2i", 0.0932, 0.29, 0.6806], ["N", "2i", 0.2179, -0.0006, 0.2453], ["N", "2i", 0.2789, 0.035, 0.8365], ["H", "2i", 0.0263, 0.6628, 0.3869], ["H", "2i", 0.0652, 0.681, 0.637], ["H", "2i", 0.0666, 0.3003, 0.251], ["H", "2i", 0.1029, 0.3333, 0.7796], ["H", "2i", 0.1726, 0.0456, 0.1504], ["H", "2i", 0.2068, 0.3379, 0.4187], ["H", "2i", 0.2544, 0.1, 0.9177], ["H", "2i", 0.2437, 0.3537, 0.6699], ["H", "2i", 0.2648, 0.5979, 0.9524], ["H", "2i", 0.2537, 0.8796, 0.2319], ["H", "2i", 0.2832, 0.9172, 0.5444], ["H", "2i", 0.3091, 0.9155, 0.8659], ["H", "2i", 0.311, 0.563, 0.1946], ["H", "2i", 0.3623, 0.0932, 0.3047], ["H", "2i", 0.4027, 0.6635, 0.3471], ["H", "2i", 0.4181, 0.1179, 0.8222], ["H", "2i", 0.4754, 0.6576, 0.9063], ["Cr", "2i", 0.0164, 0.0092, 0.6525], ["O", "2i", 0.2097, 0.0135, 0.5342], ["O", "2i", 0.3316, 0.6795, 0.8962], ["O", "2i", 0.3908, 0.6802, 0.2498], ["Cl", "2i", 0.1514, 0.3188, 0.0356], ["Cl", "2i", 0.3669, 0.6592, 0.5575]], "relaxed_in": "r²SCAN+U+rVV10 (U = 1 eV on Cr)", "starting_structure": "a calculated one from the Materials Project"}, "values": {"sites": {"N1": {"Vzz_1e21_V_per_m2": -4.73, "asymmetry": 0.01, "isotope": "14N", "quadrupole_coupling_size_MHz": 2.34, "highest_NQR_line_MHz": 1.76}, "N2": {"Vzz_1e21_V_per_m2": -4.88, "asymmetry": 0.03, "isotope": "14N", "quadrupole_coupling_size_MHz": 2.41, "highest_NQR_line_MHz": 1.82}, "N3": {"Vzz_1e21_V_per_m2": -4.56, "asymmetry": 0.16, "isotope": "14N", "quadrupole_coupling_size_MHz": 2.25, "highest_NQR_line_MHz": 1.78}, "N4": {"Vzz_1e21_V_per_m2": -4.55, "asymmetry": 0.18, "isotope": "14N", "quadrupole_coupling_size_MHz": 2.25, "highest_NQR_line_MHz": 1.78}, "H1": {"Vzz_1e21_V_per_m2": 3.23, "asymmetry": 0.07, "isotope": "2H", "quadrupole_coupling_size_MHz": 0.223, "highest_NQR_line_MHz": 0.172}, "H2": {"Vzz_1e21_V_per_m2": 3.23, "asymmetry": 0.06, "isotope": "2H", "quadrupole_coupling_size_MHz": 0.223, "highest_NQR_line_MHz": 0.171}, "H3": {"Vzz_1e21_V_per_m2": 3.25, "asymmetry": 0.05, "isotope": "2H", "quadrupole_coupling_size_MHz": 0.225, "highest_NQR_line_MHz": 0.172}, "H4": {"Vzz_1e21_V_per_m2": 3.31, "asymmetry": 0.07, "isotope": "2H", "quadrupole_coupling_size_MHz": 0.229, "highest_NQR_line_MHz": 0.176}, "H5": {"Vzz_1e21_V_per_m2": 3.41, "asymmetry": 0.05, "isotope": "2H", "quadrupole_coupling_size_MHz": 0.236, "highest_NQR_line_MHz": 0.18}, "H6": {"Vzz_1e21_V_per_m2": 3.37, "asymmetry": 0.08, "isotope": "2H", "quadrupole_coupling_size_MHz": 0.233, "highest_NQR_line_MHz": 0.179}, "H7": {"Vzz_1e21_V_per_m2": 3.31, "asymmetry": 0.07, "isotope": "2H", "quadrupole_coupling_size_MHz": 0.229, "highest_NQR_line_MHz": 0.176}, "H8": {"Vzz_1e21_V_per_m2": 3.38, "asymmetry": 0.08, "isotope": "2H", "quadrupole_coupling_size_MHz": 0.234, "highest_NQR_line_MHz": 0.18}, "H9": {"Vzz_1e21_V_per_m2": 4.01, "asymmetry": 0.11, "isotope": "2H", "quadrupole_coupling_size_MHz": 0.277, "highest_NQR_line_MHz": 0.215}, "H10": {"Vzz_1e21_V_per_m2": 3.05, "asymmetry": 0.05, "isotope": "2H", "quadrupole_coupling_size_MHz": 0.211, "highest_NQR_line_MHz": 0.161}, "H11": {"Vzz_1e21_V_per_m2": 3.73, "asymmetry": 0.05, "isotope": "2H", "quadrupole_coupling_size_MHz": 0.258, "highest_NQR_line_MHz": 0.196}, "H12": {"Vzz_1e21_V_per_m2": 2.96, "asymmetry": 0.08, "isotope": "2H", "quadrupole_coupling_size_MHz": 0.204, "highest_NQR_line_MHz": 0.157}, "H13": {"Vzz_1e21_V_per_m2": 3.79, "asymmetry": 0.13, "isotope": "2H", "quadrupole_coupling_size_MHz": 0.262, "highest_NQR_line_MHz": 0.205}, "H14": {"Vzz_1e21_V_per_m2": 3.15, "asymmetry": 0.07, "isotope": "2H", "quadrupole_coupling_size_MHz": 0.218, "highest_NQR_line_MHz": 0.168}, "H15": {"Vzz_1e21_V_per_m2": 3.65, "asymmetry": 0.11, "isotope": "2H", "quadrupole_coupling_size_MHz": 0.253, "highest_NQR_line_MHz": 0.196}, "H16": {"Vzz_1e21_V_per_m2": 3.23, "asymmetry": 0.08, "isotope": "2H", "quadrupole_coupling_size_MHz": 0.223, "highest_NQR_line_MHz": 0.172}, "H17": {"Vzz_1e21_V_per_m2": 3.86, "asymmetry": 0.12, "isotope": "2H", "quadrupole_coupling_size_MHz": 0.267, "highest_NQR_line_MHz": 0.208}, "Cr": {"Vzz_1e21_V_per_m2": 0.6, "asymmetry": 0.86, "isotope": "53Cr", "quadrupole_coupling_size_MHz": 2.18, "highest_NQR_line_MHz": 1.22}, "O1": {"Vzz_1e21_V_per_m2": 10.2, "asymmetry": 0.66, "isotope": "17O", "quadrupole_coupling_size_MHz": 6.31, "highest_NQR_line_MHz": 1.77}, "O2": {"Vzz_1e21_V_per_m2": -14.8, "asymmetry": 0.8, "isotope": "17O", "quadrupole_coupling_size_MHz": 9.19, "highest_NQR_line_MHz": 2.51}, "O3": {"Vzz_1e21_V_per_m2": -13.9, "asymmetry": 0.83, "isotope": "17O", "quadrupole_coupling_size_MHz": 8.6, "highest_NQR_line_MHz": 2.34}, "Cl1": {"Vzz_1e21_V_per_m2": -1.57, "asymmetry": 0.92, "Vzz_axis": "at 79° to the line to its nearest atom, an H", "isotope": "35Cl", "quadrupole_coupling_size_MHz": 3.1, "highest_NQR_line_MHz": 1.75}, "Cl2": {"Vzz_1e21_V_per_m2": 1.11, "asymmetry": 0.53, "Vzz_axis": "at 24° to the line to its nearest atom, an H", "isotope": "35Cl", "quadrupole_coupling_size_MHz": 2.19, "highest_NQR_line_MHz": 1.15}}}, "ground_state": {"method": "r²SCAN+U+rVV10", "program": "dft", "energy_above_hull_meV_per_atom": 6, "magnetic_order": "ferromagnetic", "kind_of_order_is_decided_in_this_method": false}, "notes_on_the_results": {"notes": ["By Löwdin's projections, Cl1's p orbital along the axis of Vzz holds 1.91 electrons, and the two across it 1.88 each on average; Cl2's p orbital along the axis of Vzz holds 1.87 electrons, and the two across it 1.89 each on average. These counts move charge from anions to cations, so they compare only between sites with like neighbours, and to about 0.03 electron. In our tests an imbalance of under 0.2 electron followed the gradient poorly.", "Where the asymmetry is near 1, Vzz's sign and axis say little.", "The remaining notes are on the crystal's structure and ground state.", "The magnetic order is undecided, since the lowest states are too close to rank with confidence."]}, "run_times": {"this_property": ["r²SCAN+U+rVV10 single point with electric field gradients (54 atoms, 96 k-points, spin-polarised): 71 s on 16 vCPUs (AMD EPYC).", "r²SCAN+U+rVV10 single point (54 atoms, 96 k-points, spin-polarised): 82 s on 16 vCPUs (AMD EPYC).", "Together these used 41 vCPU-minutes."]}}